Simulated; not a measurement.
{"step": "IrCl(CO)3* → Ir(CO)3* + Cl*", "covered_by": "H*, 16 in the cell, or 10.2 a nm²", "face": "IrSi(011)", "about": "Part of a network of reactions for the thermal atomic layer deposition of IrSi on itself. The slab was cut from the crystal at rev-vdW-DF2's lattice (a = 5.556, b = 3.295, c = 6.265 Å), and is 7.4 Å thick, with its lowest 50% of atoms held and Si outermost. In rev-vdW-DF2 it had the lowest surface energy, by only 1 to 3%, of 38 endings of 9 low-index faces that aren't polar, each in its smallest cell, at chemical potentials midway between those of the film's equilibria with its two neighbouring solids. In rev-vdW-DF2's tests of this slab with Cl, CO and an adatom, a finer k-mesh than the energies' moved an energy of adsorption by up to 0.03 eV (1.6%), and more held layers by 0.07 eV (4.1%), where the percentages are of those energies' mean size.", "method": "Plane-wave PAW DFT in our DFT code. rev-vdW-DF2 made the structures and vibrations, from starts that learned potentials proposed, and r²SCAN+rVV10, optB88-vdW and RPBE are single points on those structures. optB88-vdW is close kin to rev-vdW-DF2, so their agreement shows little. RPBE has no dispersion, so it binds large fragments too weakly, to the slab and to each other. A star marks what is adsorbed. Energies are electronic, with no zero-point energy unless they say so. PET-MAD ran with D3 dispersion. The slab is Ir48Si48, with its lowest 48 atoms held, in a cell of 1.57 nm² by 25 Å, with a dipole correction. Its k-mesh is 2×2 shifted for structures and 2×2 shifted for energies, which are extrapolated from a Gaussian smearing of 0.2 eV. Each energy had a search for lower electronic states. rev-vdW-DF2's also tested for a magnet, and the other methods have spin only where it found one. In a bond or a structure the slab's atoms are marked (s) and the layer's (l), and z is from the slab's highest atom under the layer alone. Atoms count as bonded within 1.22 times the sum of their covalent radii plus 0.1 Å, and hollows of different stacking aren't told apart. Wavenumbers are with the slab held still, so by the reduced mass the stretch of a bond to one of its atoms is too low, by up to about half where that atom is much the lighter. The layer is held still too, so the stretch of a heavy atom's bond to one of its light atoms can be several times too low. The layer's copies are spectators, and whatever the equation names is added to them. Every structure has that same count, which stay whole on the slab but are arranged anew, and its energy is taken against the layer alone, as its own search arranged it, which needn't be the lowest way. What is added can squeeze the spectators into the rest of a small cell, which can cost more than on a wide face at this coverage. Only a metal atom that is added, bare or in a complex, may bond to spectators, and not if one of its ligands is their like. Any other bond to one counts as another species, and so as another step. Whether such a layer would form, or last at a process's temperature, isn't tested here. Each reactant and product is at its lowest found, in a cell of its own with the whole layer. But IrCl(CO)3* was sought by landing the free molecule, so a lower form may lie behind a barrier. A path may pass through such a form, and the values still count from the given one.", "the_layer_alone_in_rev-vdW-DF2": {"copies_by_their_bonds": {"H to 1 Si": 8, "H to 1 Ir": 8}}, "search": "The learned potential PET-MAD began 18 scans and 40 guesses with the bonds half made, tried tops in 64 further arrangements of the spectators, and refined the lowest. DFT tried 3 of its lowest paths, and a lower one may exist. Moves between sites, of the spectators too, are taken to be faster than the step.", "known_errors": ["Against 15 barriers of small molecules on Ru, Rh, Ir and NiAl, derived from measurements (three are those of functionals that match molecular beams, one of them RPBE), the mean absolute error was 0.41 eV (46% of the mean size) in rev-vdW-DF2, 0.50 (55%) in r²SCAN+rVV10, 0.35 (39%) in optB88-vdW and 0.16 (18%) in RPBE. On average rev-vdW-DF2 put the 7 from the gas 0.56 eV (77%) too low, the 5 splittings on the surface 0.29 eV (31%) too low and the 3 recombinations 0.28 eV (22%) too high. In rev-vdW-DF2, 29 differences between them of over 0.2 eV (0.87 on average) were 58% off, and 86% had the right sign. So rev-vdW-DF2 missed our pass mark (0.2 eV and 25%, with differences under 50% off and 85% right in sign). RPBE met it. Trends between faces are barely tested. No measured case had a halogen, a precursor or a large ligand, or was on Mo or a silicide.", "In all 26 whole reactions that were checked against tabulated enthalpies (of metal halides, carbonyls and RuO₄), all four methods put the way from the gaseous precursor to the film too far uphill, by a mean 1.6 to 1.9 eV a molecule (47% to 57% of the mean size). Their spread doesn't show this error, and how it's shared among the steps is unknown.", "That check is of clean faces. Among spectators only two values were checked, water's binding among O on Ru and CO's barrier to burning among O on Rh (with 0.44 of a layer, against the measured 0.5), and the mean absolute error was 0.18 eV (20% of the mean size) in rev-vdW-DF2, 0.33 (37%) in r²SCAN+rVV10, 0.18 (21%) in optB88-vdW and 0.27 (30%) in RPBE. These are too few for a pass.", "A lower arrangement may exist. A fragment that is no step's reactant has seldom had such a start.", "Of 161 random states and tops on covered faces, a search twice as long from another seed found one lower by over 0.1 eV for 29 (18%), by 1.12 eV at most, and only a higher one for 25. It found one for 1 of the 2 that had none.", "In 14 random cases with no spin in the narrower cells, VASP's r²SCAN+rVV10 gave the saddles' heights over their two ends within 0.008 eV of this program's on average (1.0% of their mean size), and 0.04 eV at worst."], "outcome": "The top is a saddle that was converged on DFT's forces, with a negative curvature along its mode. DFT relaxations from its two sides gave the structures before and after it. Those could stop at 0.05 eV/Å, so either may be a shelf and no true minimum.", "top_above_the_reactants_eV": {"covered": {"rev-vdW-DF2": 0.46, "r²SCAN+rVV10": 0.46, "optB88-vdW": 0.6, "RPBE": 0.78, "range": "0.32 eV, 56% of their mean size (0.14 eV without RPBE)"}, "clean": {"rev-vdW-DF2": 0.3, "r²SCAN+rVV10": 0.27, "optB88-vdW": 0.44, "RPBE": 0.55}}, "top_above_the_free_molecule_eV": {"covered": {"rev-vdW-DF2": -1.67, "r²SCAN+rVV10": -2.03, "optB88-vdW": -1.3, "RPBE": 0.29, "range": "2.32 eV, 175% of their mean size (0.73 eV without RPBE)", "signs": "differ, but only by RPBE's"}, "clean": {"rev-vdW-DF2": -2.67, "r²SCAN+rVV10": -3.17, "optB88-vdW": -2.44, "RPBE": -1.03}}, "rise_of_the_top_from_the_clean_face_eV": {"rev-vdW-DF2": 0.99, "r²SCAN+rVV10": 1.14, "optB88-vdW": 1.14, "RPBE": 1.32, "range": "0.33 eV, 29% of their mean size (0.15 eV without RPBE)", "signs": "agree"}, "rates": {"about": "By transition-state theory, at kT/h over the highest in free energy of the top and the two sides, with no tunnelling, diffusion or count of equivalent paths. Where two fragments meet, a constant is per site, and is to be multiplied by both coverages. The adsorbate's atoms vibrate harmonically on a rigid slab, with imaginary modes and those under 50 cm⁻¹ raised to that, which understates the entropy of what is loosely bound. They leave out the layer's own vibrations and the entropy of its arrangements. The products apart have no energy here, so no rise to them is counted.", "°C": [200, 300, 400], "forward": {"rev-vdW-DF2_zero_point_change_to_the_top_eV": 0.01, "rev-vdW-DF2_prefactor_over_the_top_at_300_°C_per_s": "1.7e+11", "log10_rate_constant_per_s": {"rev-vdW-DF2": [6.2, 7.1, 7.6], "r²SCAN+rVV10": [6.2, 7.1, 7.6], "optB88-vdW": [4.8, 5.9, 6.6], "RPBE": [2.8, 4.2, 5.2], "range": [3.4, 2.9, 2.4], "range_without_RPBE": [1.4, 1.2, 1.0]}}, "from_the_gas": {"about": "Of an ideal gas that is trapped at every collision, and then either leaves or takes this step, on 15 sites a nm². It assumes a free way to where the path begins, which may be a ready hole in the layer, so the real chance may be orders of magnitude lower.", "collisions_per_site_and_s_at_10_Pa": [4600.0, 4200.0, 3800.0], "log10_chance_per_collision_if_the_way_in_is_free": {"rev-vdW-DF2": [0.0, 0.0, 0.0], "r²SCAN+rVV10": [0.0, 0.0, 0.0], "optB88-vdW": [0.0, 0.0, 0.0], "RPBE": [-10.8, -10.2, -9.7], "range": [10.8, 10.2, 9.7], "range_without_RPBE": [0.0, 0.0, 0.0]}}}, "in_rev-vdW-DF2": {"apart": {"IrCl(CO)3*": "Ir to 2 Ir and 1 Si; C to 1 Ir; Cl to 1 Si"}, "along_the_path": {"before": {"eV_against_the_top_on_the_structures_mesh": -0.1, "parting_Ir1–Cl8_Å": 2.59, "bonded": "Ir to 2 Ir; C to 1 Ir; C to 1 Ir and 1 Si; O to 1 Si; Cl to 1 Si"}, "top": {"eV_against_the_top_on_the_structures_mesh": 0.0, "parting_Ir1–Cl8_Å": 3.0, "bonded": "Ir to 2 Ir and 1 Si; C to 1 Ir; C to 1 Ir and 1 Si; O to 1 Si; Cl to 1 Si"}, "after": {"eV_against_the_top_on_the_structures_mesh": -0.28, "parting_Ir1–Cl8_Å": 3.65, "bonded": "Ir to 3 Ir and 2 Si; C to 1 Ir; C to 1 Ir and 1 Si; O to 1 Si; Cl to 1 Si"}}, "at_the_top": {"bonds_to_the_slab_Å": {"Ir1–Ir(s)": [2.86, 2.93], "Ir1–Si(s)": [2.94], "C2–Ir(s)": [2.1], "C4–Ir(s)": [1.98], "C4–Si(s)": [2.28], "O5–Si(s)": [1.81], "Cl8–Si(s)": [2.14]}, "own_bonds_Å": {"Ir1–C2": 2.13, "C2–O3": 1.18, "Ir1–C4": 1.87, "C4–O5": 1.29, "Ir1–C6": 1.84, "C6–O7": 1.16}, "bader_charge_e": -1.41, "bader_charges_e": {"Ir1": 0.46, "C2": 0.8, "O3": -1.08, "C4": 0.48, "O5": -1.27, "C6": 0.97, "O7": -1.09, "Cl8": -0.67}, "work_function_eV": {"the_layer_alone": 5.08, "with_it": 5.4}, "wavenumbers_cm-1": "47i 54 65 77 96 99 106 135 195 239 293 326 415 426 449 456 490 509 535 542 806 1347 1810 2009", "to_the_nearest_spectators_Å": ["O3–H(l) 2.37", "O5–H(l) 2.63", "C2–H(l) 2.69"], "structure_Å": "Ir1 0.00 0.00 1.31; C2 1.88 0.99 1.48; O3 2.38 1.37 2.47; C4 0.31 -1.79 0.89; O5 0.25 -2.96 1.44; C6 -0.53 -0.20 3.06; O7 -0.85 -0.39 4.16; Cl8 -1.80 2.30 2.02; Ir(s) 0.70 -1.49 -1.03; Ir(s) -1.92 -0.39 -0.87; Si(s) -1.74 1.91 -0.09; Ir(s) 2.24 1.05 -0.59; Si(s) 0.47 -3.82 -0.14; H(l) 4.28 2.43 1.55; H(l) -1.62 -4.67 0.71; H(l) 3.16 -1.37 1.48"}}, "doubts": ["The barrier to getting through the layer from the gas has no estimate here, and may be what limits this step.", "Some of these results are doubtful; see the notes after them."], "notes_on_the_results": {"doubts": ["In rev-vdW-DF2 3 of 5 starts of IrCl(CO)3* on the clean face didn't stay as they were. The lowest of those became IrCl(CO)2* + CO*, 0.33 eV below the given state, which may be short-lived.", "On PET-MAD 38 of 112 starts of IrCl(CO)3* on the clean face broke up, so it may split as it lands. Its state is only the lowest that stayed whole."]}, "run_times": ["a search for a fragment's layers with the learned potential PET-MAD (133 atoms): 2,887 s on 16 vCPUs (AMD EPYC).", "anneals by molecular dynamics, and relaxations with a learned potential, and not DFT (112 atoms): 94 s on one shared H100.", "relaxations with a learned potential, and not DFT (112 atoms): 1 s on one shared H100.", "rev-vdW-DF2 relaxation of a slab in our DFT code, 5 runs (112 atoms): 89 to 223 s each on 16 vCPUs (AMD EPYC, Intel Xeon).", "rev-vdW-DF2 single point on a slab in our DFT code, with a search for lower electronic states, 4 runs (112 to 120 atoms): 82 to 1,094 s each on 16 vCPUs (AMD EPYC, Intel Xeon).", "a search for a fragment's poses with the learned potential PET-MAD (104 atoms): 1,069 s on 16 vCPUs (AMD EPYC).", "a search for a step's saddles with the learned potential PET-MAD, 2 runs (104 to 120 atoms): 993 to 1,828 s each on 16 vCPUs (AMD EPYC).", "a search for a fragment's poses among spectators with the learned potential PET-MAD (120 atoms): 759 s on 16 vCPUs (AMD EPYC).", "rev-vdW-DF2 search for a saddle and its ends in our DFT code, with the learned potential PET-MAD choosing the steps (120 atoms): 1,126 s on 16 vCPUs (AMD EPYC).", "r²SCAN+rVV10 single point on a slab in our DFT code, with a search for lower electronic states, 2 runs (112 to 120 atoms): 144 s each on 16 vCPUs (AMD EPYC).", "optB88-vdW single point on a slab in our DFT code, with a search for lower electronic states, 2 runs (112 to 120 atoms): 68 to 69 s each on 16 vCPUs (Intel Xeon).", "RPBE single point on a slab in our DFT code, with a search for lower electronic states, 2 runs (112 to 120 atoms): 35 to 134 s each on 16 vCPUs (Intel Xeon).", "rev-vdW-DF2 force constants of an adsorbate by finite differences in our DFT code, 2 runs (120 atoms): 761 to 1,569 s each on 16 vCPUs (Intel Xeon)."]}